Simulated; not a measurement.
{"reaction": "[AlCl2(OtBu)]2 → 2 AlCl2(OtBu)", "what": "Splitting the dimer of (tert-butoxo)dichloroaluminium, in the gas", "ligands": {"OtBu": "tert-butoxo"}, "about": "Each species is calculated as one uncharged molecule in vacuum, in its lowest form found, whatever its form in a real solid, liquid or vapour. Molecules are chosen to fill series, and some have never been made.", "series": ["Splitting the dimer of MCl2(OtBu), in the gas", "Splitting the dimer of Al(OtBu)Z2, in the gas", "Splitting the dimer of AlCl2Z, in the gas"], "method": {"program": "The DFT code, in Gaussian basis sets, with all electrons and scalar relativity (X2C).", "structures": "Shapes, conformers and spins were searched with the learned potential OrbMol-v2. The lowest few of each spin were then relaxed in PBE0-D3(BJ), which also gave the harmonic vibrations. That used x2c-TZVPPall on C and H, and the energies' basis on other atoms.", "energies": "Single points on those structures, each with a search for lower electronic states, in x2c-TZVPPall (quadruple zeta from K on) with added diffuse functions, and with no counterpoise correction. Open shells are unrestricted, and so is a singlet where that lowers it. Each species has the spin that is lowest in ωB97M-V, which is the main method. ωB97M(2) is a double hybrid.", "CCSD(T)": "On restricted Hartree–Fock orbitals, in x2c-TZVPPall, plus MP2's change on going to x2c-QZVPPall with added diffuse functions. Hf to Hg instead have cc-pwCVTZ-PP and cc-pwCVQZ-PP, with core potentials. The valence is correlated, with any shells just under it, and the rest is frozen. It isn't extrapolated to a complete basis.", "thermal_terms": "An ideal gas at 1 bar, of rigid rotors with PBE0-D3(BJ)'s unscaled harmonic vibrations. The entropy of modes under about 100 cm⁻¹ is damped by Grimme's formula. Only one conformer counts, so entropies and free energies of floppy molecules are rough. All the methods share these terms, and the spin–orbit shift.", "charges_and_bond_orders": "Intrinsic charges and spin populations come from the DFT code's own form of intrinsic atomic orbitals, and bond orders are Wiberg–Mayer indices in similar orbitals.", "spin_orbit_coupling": "Only degenerate radicals' first-order lowering is counted, from their PBE0 orbitals, or for a free atom from the DFT code's built-in PBE atom."}, "check_against_measurements": "This reaction counts as unchecked, as the check had too few cases like it. On 20 measured enthalpies of splitting dimers (halides of Li, Na, K, Al, Ga, In, Sn and Fe, and Al2Me6), ωB97M-V is off by a mean of 5 kJ/mol (3.1%), and passes the marks that were set beforehand.", "check_of_the_search": "Of 139 random reactions that were searched again, with 2.5 times the effort and other random starts, 0 of 263 species and 2 of 32 saddles came out over 4 kJ/mol lower. The largest fall in a barrier was 41 kJ/mol (13%). The reaction enthalpies moved by a mean of 0.1 kJ/mol (0.04%). That leaves out 1 whose repeat hadn't ended.", "products_less_reactants": {"enthalpy_at_298_K_kJ_per_mol": {"ωB97M-V": 315.8, "PBE0-D3(BJ)": 313.6, "r²SCAN-D4": 310.7, "ωB97M(2)": 308.9, "CCSD(T)": 311.4}, "agreement": "The 5 values agree on its sign. They span 7 kJ/mol, or 2% of ωB97M-V's.", "its_parts_kJ_per_mol": {"ωB97M-V electronic energy": 323.4, "spin–orbit shift": 0.0, "PBE0-D3(BJ) zero-point energy": -9.1, "heating to 298 K": 1.5}, "PBE0-D3(BJ)_entropy_at_298_K_J_per_mol_K": 231, "ωB97M-V_Gibbs_energy_at_1_bar_kJ_per_mol": {"298 K": 247, "500 K": 200, "700 K": 154}, "D3(BJ)_dispersion's_part_of_PBE0's_value_kJ_per_mol": 43.6}, "ceilings_on_the_rate": {"method": "A rough ceiling, as no path was searched: the equilibrium constant, times the rate at which the two products would rejoin if every collision of hard spheres 5 Å across did so, and at most kT/h. A barrier to rejoining, a change of spin or the need to line up makes the real rate lower, perhaps by powers of ten. It's the forward rate alone, in the high-pressure limit, so a small molecule at a reactor's pressure can be far slower, and a surface far faster. The rates aren't checked against measurements, and an error of 10 kJ/mol changes one 8-fold at 300 °C. The methods share their entropies, whose error can be tenfold too, and isn't in the spread.", "200 °C": {"log10_of_the_rate_per_s": {"ωB97M-V": -13.4, "PBE0-D3(BJ)": -13.2, "r²SCAN-D4": -12.9, "ωB97M(2)": -12.7, "CCSD(T)": -12.9}, "spread_across_methods_in_powers_of_ten": 0.8, "in_ωB97M-V": {"set_by": "the products' parting", "ΔH_kJ_per_mol": 314, "log10_of_the_prefactor_of_exp(−ΔH/RT)_per_s": 21.2}}, "300 °C": {"log10_of_the_rate_per_s": {"ωB97M-V": -7.4, "PBE0-D3(BJ)": -7.2, "r²SCAN-D4": -6.9, "ωB97M(2)": -6.8, "CCSD(T)": -7.0}, "spread_across_methods_in_powers_of_ten": 0.6, "in_ωB97M-V": {"set_by": "the products' parting", "ΔH_kJ_per_mol": 312, "log10_of_the_prefactor_of_exp(−ΔH/RT)_per_s": 21.1}}, "400 °C": {"log10_of_the_rate_per_s": {"ωB97M-V": -3.2, "PBE0-D3(BJ)": -3.0, "r²SCAN-D4": -2.8, "ωB97M(2)": -2.6, "CCSD(T)": -2.8}, "spread_across_methods_in_powers_of_ten": 0.5, "in_ωB97M-V": {"set_by": "the products' parting", "ΔH_kJ_per_mol": 311, "log10_of_the_prefactor_of_exp(−ΔH/RT)_per_s": 20.9}}}, "species": [{"species": "[AlCl2(OtBu)]2", "name": "(tert-butoxo)dichloroaluminium dimer", "formula": "C8H18Al2Cl4O2", "spin": "singlet", "starts_relaxed": {"by the learned potential": 64, "by DFT, until clearly higher": 2}, "in_PBE0-D3(BJ)": {"bonds_to_the_centre": [{"ligand": "Cl", "count": 4, "distances_Å": {"Al–Cl": 2.102}, "bond_order": 0.89, "relaxed_force_constant_N_per_m": 244, "ligand's_intrinsic_charge_e": -0.39}, {"ligand": "OtBu", "count": 2, "binds": "bridging", "distances_Å": {"Al–O": [1.815, 1.815]}, "sum_of_those_bonds'_orders": 0.95, "ligand's_intrinsic_charge_e": -0.34}], "angles_degrees": {"Cl–Al–Cl": [115], "Cl–Al–O": [113, 115], "O–Al–O": [82]}, "distance_between_the_centres_Å": 2.737, "bond_order_between_the_centres": 0.04, "centre's_charge_e": {"intrinsic": 1.11, "Bader": 2.49}, "dipole_moment_D": 0.0, "highest_filled_level_eV": -8.71, "orbital_gap_eV": 8.24, "zero_point_energy_kJ_per_mol": 689.3, "entropy_at_298_K_J_per_mol_K": 629, "strongest_harmonic_infrared_bands_[cm⁻¹,km/mol]": [[587, 296], [723, 364], [800, 108], [924, 490], [1200, 160]], "atoms_Å": "Al 0.000 0.000 0.000; Cl 0.977 0.628 -1.752; Cl -1.288 1.422 0.858; C 2.198 1.107 2.070; C 2.362 -0.371 1.783; C 2.543 -1.165 3.061; C 3.493 -0.626 0.805; O 1.117 -0.830 1.165; H 1.351 1.286 2.733; H 2.048 1.672 1.146; H 3.101 1.492 2.546; H 1.700 -1.016 3.736; H 3.455 -0.847 3.566; H 2.640 -2.233 2.849; H 3.574 -1.689 0.576; H 3.330 -0.081 -0.125; H 4.436 -0.293 1.241; Al 0.377 -2.485 1.083; Cl -0.600 -3.113 2.835; Cl 1.665 -3.906 0.224; C -1.821 -3.592 -0.987; C -1.985 -2.113 -0.700; C -2.166 -1.319 -1.977; C -3.116 -1.859 0.278; O -0.740 -1.655 -0.082; H -0.974 -3.770 -1.650; H -1.670 -4.157 -0.064; H -2.724 -3.977 -1.463; H -1.324 -1.468 -2.653; H -3.079 -1.637 -2.482; H -2.263 -0.251 -1.765; H -3.197 -0.796 0.507; H -2.953 -2.404 1.208; H -4.059 -2.192 -0.158"}}, {"species": "AlCl2(OtBu)", "name": "(tert-butoxo)dichloroaluminium", "formula": "C4H9AlCl2O", "spin": "singlet", "starts_relaxed": {"by the learned potential": 32, "by DFT, until clearly higher": 2}, "in_PBE0-D3(BJ)": {"bonds_to_the_centre": [{"ligand": "Cl", "count": 1, "distances_Å": {"Al–Cl": 2.083}, "bond_order": 0.93, "relaxed_force_constant_N_per_m": 265, "ligand's_intrinsic_charge_e": -0.37}, {"ligand": "Cl", "count": 1, "distances_Å": {"Al–Cl": 2.073}, "bond_order": 0.97, "relaxed_force_constant_N_per_m": 277, "ligand's_intrinsic_charge_e": -0.36}, {"ligand": "OtBu", "count": 1, "distances_Å": {"Al–O": 1.661}, "bond_order": 0.83, "relaxed_force_constant_N_per_m": 438, "ligand's_intrinsic_charge_e": -0.45}], "angles_degrees": {"Cl–Al–Cl": [118], "Cl–Al–O": [119, 123]}, "centre's_charge_e": {"intrinsic": 1.17, "Bader": 2.45}, "dipole_moment_D": 2.27, "highest_filled_level_eV": -8.49, "orbital_gap_eV": 7.47, "zero_point_energy_kJ_per_mol": 340.1, "entropy_at_298_K_J_per_mol_K": 430, "strongest_harmonic_infrared_bands_[cm⁻¹,km/mol]": [[611, 190], [1105, 251], [1231, 214], [1392, 48], [3139, 76]], "atoms_Å": "Al 0.000 0.000 0.000; Cl 0.613 1.981 0.197; Cl -1.221 -0.499 -1.599; C 0.639 -0.460 3.336; C 1.224 -1.343 2.243; C 2.661 -0.946 1.942; C 1.145 -2.808 2.640; O 0.445 -1.197 1.062; H 0.685 0.592 3.046; H 1.193 -0.578 4.269; H -0.403 -0.729 3.519; H 2.716 0.105 1.648; H 3.059 -1.559 1.131; H 3.295 -1.085 2.820; H 0.109 -3.094 2.823; H 1.539 -3.437 1.840; H 1.724 -2.995 3.546"}}], "notes_on_the_results": {"remarks": ["The dimer is bridged by 2 OtBu."]}, "run_times": ["search over shapes, conformers and spins, with the learned potential OrbMol-v2, 2 runs (17 to 34 atoms): 87 to 416 s each on 4 vCPUs (AMD EPYC).", "PBE0-D3(BJ) relaxations and vibrations, in the DFT code (34 atoms): 630 s on 16 vCPUs (AMD EPYC).", "single points in four functionals, with PBE0's charges and bond orders, in the DFT code (34 atoms): 179 s on 16 vCPUs (AMD EPYC).", "PBE0-D3(BJ) relaxations and vibrations, in the DFT code (17 atoms): 78 s on 8 vCPUs (AMD EPYC).", "single points in four functionals, with PBE0's charges and bond orders, in the DFT code (17 atoms): 58 s on 8 vCPUs (AMD EPYC).", "CCSD(T) in a triple-zeta basis, and MP2 in a quadruple-zeta one, in the DFT code (34 atoms): 92 s on one H200.", "CCSD(T) in a triple-zeta basis, and MP2 in a quadruple-zeta one, in the DFT code (17 atoms): 304 s on 16 vCPUs (AMD EPYC)."]}